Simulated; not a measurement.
{"material": "amorphous SiO₂/largely crystalline HfO₂ with an oxide layer of 50% La and 50% Li", "family": "dipole layers between amorphous silica and largely crystalline hafnia", "design": {"dopant": "La", "codopant": "Li", "share": 50}, "added_cations_1e14_per_cm2": {"La": 3.63, "Li": 3.63}, "method": "Learned potentials made this structure. NEP89 quenched the two films, and PET-MAD relaxed them, and then, with every mass set to 25 u, melted the middle of the stack at 5000 K, held it at 3200 K for 4.5 ps, cooled it to 1400 K in 9 ps and then to 100 K, and relaxed it. r²SCAN at 500 eV (PAW, Γ point, dipole correction) then relaxed it for up to 12 steps, towards 0.12 eV/Å. Atoms tagged 0 stayed where the potentials put them, and those tagged 2 moved as one body. The undoped stacks' and crystalline oxides' values were calculated beforehand in the DFT code, with the same PAW files. A threshold shift is the vacuum step of a blank, which is the same stack with a layer of HfO₂, less this stack's.", "check_against_measurements": "This method missed its check: for six elements, differences between mean shifts were 0.32 V off, where 0.25 was allowed and predicting no change gives 0.44. That supports a large change's direction, and not its size. The other quantities are unchecked. No measured shift was compared for Li.", "limits": "There is no silicon channel, gate metal or fixed charge, and the layer was put at the interface by hand. The potentials have no explicit long-range electrostatics. PET-MAD's energies favour large dipoles more than r²SCAN's do, so it probably exaggerates differences between layers. The slab's free faces can set its gap. The melt's height is fixed by an assumed volume for each oxide, which the added thickness mostly repeats.", "note": "This is one small glass. Its step scatters from glass to glass by 0.6 to 1.2 V, depending on the layer, so only the mean of many is a prediction. A state's shares are as the DFT code divides it among the atoms, and another division would give other shares.", "zero_of_the_shifts": "The blank only adds HfO₂ to HfO₂, which should shift nothing, yet its vacuum step lies 0.26 ± 0.05 V from that of the stack with no layer, for an unknown cause. So the zero of these shifts is unsure by about that much, and those from the blank were mostly more negative than the measured ones.", "threshold_shift_of_all_cells_V": {"mean": -0.989, "standard_error": 0.079, "cells": 128, "mean_from_the_stack_with_no_layer": -0.724}, "r2SCAN": {"vacuum_step_hafnia_less_silica_eV": 0.087, "slab_gap_eV": 4.138, "highest_filled_state_shares": {"Si": 0.0, "O": 0.95, "Hf": 0.04, "Li": 0.0, "La": 0.0}, "lowest_empty_state_shares": {"Si": 0.25, "O": 0.71, "Hf": 0.0, "Li": 0.02, "La": 0.02}, "threshold_shift_V": -1.999, "largest_force_left_eV_per_angstrom": 0.075, "dopants": {"La": {"effective_coordination_number": 4.66, "oxygen_bond_angstrom": 2.371, "share_of_its_oxygens_on_Si": 0.47, "share_of_its_oxygens_on_Hf": 0.59}, "Li": {"effective_coordination_number": 4.01, "oxygen_bond_angstrom": 2.023, "share_of_its_oxygens_on_Si": 0.73, "share_of_its_oxygens_on_Hf": 0.33}}, "Si_O_Si_bridges": 43, "oxygens_on_one_Si": 10, "O_O_bonds": 0}, "structure_from_the_learned_potentials": {"cell_angstrom": [10.5, 10.5, 29.0], "elements": "Si Si O O O O Si Si O Si Si Si O O Si O O O O O Si Si Si O Si Si O O Si Si O Si O O O O O Si Si O O O O O O O O O O O Si O Si O O O Si O O O Si O O O O O O O O Si Si O O O O O O O O Hf Hf O Hf Hf O O Hf O O Hf Hf O O O Hf O O O O O O O Hf O O Hf Hf Hf Hf O O Hf Hf O O O Hf Hf O O O O O O Hf O O Hf Hf O O O O Hf O O Hf O O O Hf O Hf O Li O La O O Li O La Li O La O O O La Li", "tags": "0101000101110111110101010110000011101111000110111011010110100001100110101222221122222221122112121212111111122221122122211121221212122111112211111111111111111111", "positions_angstrom": [[0.085, 1.847, 6.559], [1.08, 8.196, 9.619], [5.733, 1.923, 9.222], [1.518, 3.004, 11.476], [9.48, 2.924, 5.928], [9.494, 8.159, 6.499], [8.336, 3.964, 6.555], [2.292, 8.379, 12.416], [6.788, 7.422, 6.27], [3.101, 3.047, 11.602], [6.786, 1.306, 10.278], [3.666, 0.444, 13.221], [6.843, 3.628, 5.98], [0.966, 5.248, 13.27], [6.246, 8.724, 10.708], [3.431, 4.26, 12.638], [6.682, 5.226, 13.001], [1.288, 8.446, 13.655], [8.656, 5.58, 6.451], [6.239, 7.783, 12.086], [0.212, 9.227, 6.85], [0.014, 2.444, 11.601], [4.4, 2.756, 8.827], [10.27, 0.912, 11.641], [8.275, 7.118, 6.931], [8.693, 7.356, 10.018], [1.535, 8.836, 11.02], [4.267, 8.167, 5.488], [3.259, 9.254, 6.238], [3.869, 7.798, 8.606], [1.657, 8.867, 6.127], [5.261, 3.991, 6.242], [6.855, 2.555, 14.259], [8.243, 6.18, 11.068], [8.438, 7.172, 13.492], [4.216, 2.88, 5.616], [3.516, 9.45, 12.577], [6.642, 1.306, 13.291], [7.299, 6.543, 12.419], [3.713, 3.368, 10.143], [1.594, 2.156, 6.01], [10.28, 0.24, 6.363], [2.362, 7.375, 9.034], [5.035, 8.072, 9.786], [2.714, 0.654, 14.478], [8.092, 7.309, 8.552], [6.74, 1.984, 11.767], [3.584, 1.591, 12.076], [6.128, 10.324, 10.605], [3.715, 9.208, 7.809], [0.07, 4.097, 14.097], [7.918, 8.674, 10.513], [5.203, 6.975, 6.167], [7.205, 6.405, 15.622], [8.313, 3.641, 8.136], [7.539, 10.477, 13.345], [8.636, 6.28, 14.915], [0.012, 2.103, 8.161], [10.317, 7.197, 10.022], [4.516, 6.73, 7.607], [3.172, 1.799, 6.287], [5.078, 5.465, 5.542], [3.427, 1.845, 7.898], [9.86, 3.301, 12.837], [9.871, 3.432, 10.369], [3.462, 0.288, 5.731], [4.916, 3.97, 7.854], [5.199, 0.596, 13.759], [8.256, 1.55, 9.599], [9.313, 2.744, 9.029], [2.616, 5.543, 13.283], [0.502, 9.185, 8.469], [2.929, 8.3, 17.787], [4.306, 4.56, 21.699], [1.829, 2.805, 23.457], [4.638, 6.31, 23.511], [9.888, 2.803, 23.512], [1.83, 6.307, 23.458], [2.975, 2.75, 19.799], [9.242, 6.311, 17.928], [3.196, 9.807, 21.984], [7.078, 9.808, 23.456], [5.783, 8.056, 23.086], [0.532, 4.552, 23.086], [4.306, 1.058, 21.7], [1.778, 8.057, 21.498], [0.531, 8.053, 23.085], [4.781, 9.474, 16.153], [2.807, 1.022, 17.665], [0.534, 1.053, 23.087], [8.446, 9.806, 21.984], [0.28, 1.607, 17.562], [8.567, 9.672, 15.772], [9.558, 1.054, 21.699], [4.252, 2.865, 17.982], [7.028, 8.053, 21.498], [5.839, 6.412, 19.341], [1.829, 9.805, 23.457], [9.824, 6.799, 15.864], [7.08, 6.308, 23.458], [8.166, 9.855, 19.847], [0.419, 9.907, 19.156], [9.463, 2.96, 18.367], [5.428, 1.118, 17.744], [10.297, 1.246, 14.581], [1.731, 8.206, 19.393], [1.74, 4.473, 19.365], [3.195, 6.309, 21.984], [5.781, 1.056, 23.086], [4.638, 9.806, 23.511], [7.076, 2.805, 23.456], [4.16, 9.949, 17.976], [9.4, 9.91, 17.615], [9.889, 6.304, 23.509], [1.778, 4.556, 21.501], [0.656, 9.81, 16.301], [8.445, 2.803, 21.985], [8.446, 6.304, 21.984], [4.636, 2.81, 23.512], [8.17, 8.146, 17.834], [0.407, 2.78, 19.773], [2.754, 4.262, 17.723], [9.556, 4.552, 21.7], [8.161, 2.808, 19.868], [3.196, 2.808, 21.984], [7.028, 1.055, 21.5], [4.112, 2.866, 15.888], [5.781, 4.557, 23.087], [1.253, 1.248, 15.801], [7.026, 4.558, 21.501], [8.302, 1.134, 17.906], [1.778, 1.058, 21.499], [9.557, 8.055, 21.697], [6.945, 8.038, 19.461], [0.368, 7.482, 18.126], [2.483, 6.322, 19.851], [6.825, 1.04, 19.324], [5.674, 2.829, 19.579], [4.307, 8.058, 21.697], [9.888, 9.804, 23.511], [1.536, 1.102, 19.34], [8.401, 6.334, 19.803], [6.676, 4.591, 19.261], [8.159, 4.508, 17.789], [4.628, 1.076, 15.65], [5.682, 9.606, 19.246], [1.632, 7.701, 15.976], [9.132, 4.757, 14.565], [2.828, 6.834, 12.284], [7.867, 3.688, 13.133], [0.084, 4.785, 18.241], [9.805, 9.96, 13.553], [2.602, 4.154, 15.902], [5.564, 4.342, 17.545], [5.617, 4.408, 15.222], [1.009, 3.423, 15.188], [3.123, 5.774, 14.784], [2.941, 9.915, 19.843], [6.645, 8.899, 15.123], [10.133, 5.199, 11.318]]}, "structure_after_r2SCAN": {"cell_angstrom": [10.5, 10.5, 29.0], "elements": "Si Si O O O O Si Si O Si Si Si O O Si O O O O O Si Si Si O Si Si O O Si Si O Si O O O O O Si Si O O O O O O O O O O O Si O Si O O O Si O O O Si O O O O O O O O Si Si O O O O O O O O Hf Hf O Hf Hf O O Hf O O Hf Hf O O O Hf O O O O O O O Hf O O Hf Hf Hf Hf O O Hf Hf O O O Hf Hf O O O O O O Hf O O Hf Hf O O O O Hf O O Hf O O O Hf O Hf O Li O La O O Li O La Li O La O O O La Li", "tags": "0101000101110111110101010110000011101111000110111011010110100001100110101222221122222221122112121212111111122221122122211121221212122111112211111111111111111111", "positions_angstrom": [[0.085, 1.847, 6.559], [1.117, 8.259, 9.635], [5.733, 1.923, 9.222], [1.525, 3.419, 11.444], [9.48, 2.924, 5.928], [9.494, 8.159, 6.499], [8.336, 3.964, 6.555], [2.266, 8.79, 12.39], [6.788, 7.422, 6.27], [3.112, 3.41, 11.583], [6.784, 1.388, 10.322], [3.643, 0.838, 13.323], [6.843, 3.628, 5.98], [1.072, 5.7, 13.251], [6.234, 8.835, 10.676], [3.482, 4.716, 12.478], [6.787, 5.492, 13.091], [1.226, 8.87, 13.6], [8.656, 5.58, 6.451], [6.235, 7.94, 12.057], [0.212, 9.227, 6.85], [0.042, 2.822, 11.631], [4.4, 2.756, 8.827], [10.319, 1.294, 11.791], [8.275, 7.118, 6.931], [8.699, 7.478, 10.009], [1.581, 9.087, 10.921], [4.267, 8.167, 5.488], [3.259, 9.254, 6.238], [3.869, 7.798, 8.606], [1.657, 8.867, 6.127], [5.261, 3.991, 6.242], [6.83, 2.87, 14.263], [8.247, 6.347, 11.092], [8.507, 7.506, 13.417], [4.216, 2.88, 5.616], [3.442, 9.898, 12.589], [6.628, 1.596, 13.314], [7.354, 6.797, 12.436], [3.724, 3.472, 10.091], [1.594, 2.156, 6.01], [10.28, 0.24, 6.363], [2.362, 7.375, 9.034], [5.039, 8.15, 9.754], [2.698, 1.045, 14.587], [8.092, 7.309, 8.552], [6.706, 2.166, 11.752], [3.555, 2.018, 12.223], [6.105, 10.429, 10.671], [3.715, 9.208, 7.809], [0.173, 4.569, 14.088], [7.892, 8.808, 10.401], [5.203, 6.975, 6.167], [7.268, 6.878, 15.59], [8.313, 3.641, 8.136], [7.538, 10.773, 13.405], [8.706, 6.744, 14.886], [0.012, 2.103, 8.161], [10.332, 7.308, 10.077], [4.516, 6.73, 7.607], [3.172, 1.799, 6.287], [5.078, 5.465, 5.542], [3.427, 1.845, 7.898], [9.922, 3.849, 12.777], [9.848, 3.573, 10.299], [3.462, 0.288, 5.731], [4.916, 3.97, 7.854], [5.187, 0.931, 13.818], [8.267, 1.575, 9.639], [9.313, 2.744, 9.029], [2.719, 5.98, 13.219], [0.502, 9.185, 8.469], [2.87, 9.073, 17.782], [4.247, 5.358, 21.686], [1.771, 3.603, 23.444], [4.58, 7.108, 23.498], [9.83, 3.601, 23.498], [1.771, 7.106, 23.444], [2.912, 3.525, 19.789], [9.173, 7.076, 17.905], [3.137, 10.605, 21.971], [7.02, 10.607, 23.442], [5.725, 8.854, 23.072], [0.473, 5.35, 23.073], [4.247, 1.856, 21.687], [1.72, 8.856, 21.485], [0.472, 8.852, 23.072], [4.906, 10.12, 16.308], [2.727, 1.744, 17.682], [0.476, 1.851, 23.073], [8.388, 10.604, 21.97], [0.144, 2.215, 17.559], [8.537, 10.534, 15.898], [9.5, 1.853, 21.686], [4.183, 3.618, 18.003], [6.97, 8.852, 21.485], [5.783, 7.195, 19.282], [1.771, 10.603, 23.444], [9.802, 7.469, 15.814], [7.021, 7.107, 23.445], [8.161, 10.642, 19.758], [0.386, 10.645, 19.18], [9.404, 3.724, 18.349], [5.353, 1.874, 17.788], [10.376, 1.96, 14.578], [1.681, 8.959, 19.384], [1.682, 5.248, 19.337], [3.136, 7.108, 21.971], [5.722, 1.854, 23.073], [4.579, 10.604, 23.497], [7.018, 3.603, 23.442], [4.128, 10.695, 18.034], [9.327, 10.78, 17.714], [9.83, 7.102, 23.495], [1.72, 5.355, 21.488], [0.635, 10.452, 16.244], [8.386, 3.601, 21.972], [8.387, 7.102, 21.97], [4.577, 3.608, 23.499], [8.031, 8.872, 17.75], [0.356, 3.539, 19.723], [2.688, 5.008, 17.692], [9.497, 5.35, 21.687], [8.111, 3.623, 19.861], [3.137, 3.607, 21.97], [6.97, 1.854, 21.486], [4.075, 3.446, 15.91], [5.722, 5.356, 23.074], [1.313, 1.897, 15.848], [6.967, 5.356, 21.488], [8.178, 1.982, 17.91], [1.72, 1.857, 21.486], [9.498, 8.853, 21.683], [6.886, 8.804, 19.442], [0.312, 8.208, 18.137], [2.441, 7.089, 19.833], [6.745, 1.841, 19.34], [5.606, 3.613, 19.601], [4.248, 8.856, 21.684], [9.83, 10.602, 23.497], [1.475, 1.852, 19.352], [8.35, 7.147, 19.785], [6.616, 5.365, 19.244], [8.099, 5.272, 17.79], [4.868, 1.711, 15.715], [5.632, 10.396, 19.331], [1.607, 8.386, 15.99], [9.271, 5.219, 14.666], [2.897, 7.291, 12.263], [7.968, 3.999, 13.296], [0.024, 5.547, 18.223], [9.84, 10.531, 13.803], [2.679, 4.804, 15.872], [5.499, 5.067, 17.53], [5.636, 4.911, 15.199], [1.153, 3.996, 15.208], [3.32, 6.205, 14.686], [2.892, 10.686, 19.846], [6.745, 9.366, 15.383], [10.135, 5.451, 11.343]]}, "run_times": ["melt and quench of 2 cells with the learned potential PET-MAD, 64 runs (160 atoms): 3,018 to 5,734 s each on 4 vCPUs (AMD EPYC, Intel Xeon).", "r²SCAN relaxation, 128 runs (160 atoms): 147 to 932 s each on 16 vCPUs (AMD EPYC, Intel Xeon).", "HSE06 single point, 4 runs (160 atoms): 391 to 880 s each on 16 vCPUs (AMD EPYC, Intel Xeon)."]}